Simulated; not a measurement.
{"formula": "CaYPd4Ga2", "space_group": "P-6m2", "property": "Bader charges", "method": {"name": "r²SCAN, with Bader's analysis of the density", "program": "our DFT code", "known_error": "In our tests on over 100 crystals, our DFT code's and VASP's mean charges of an element differed by 0.01 e in the median, and by about 0.3 e at most, in perchlorates, where our DFT code's match a calculation with all the electrons."}, "notes": ["Sites are numbered by element in the order of the structure's list, and are given only where an element's atoms differ by 0.05 e or more.", "A Bader charge is not an oxidation state: in a salt it's usually smaller, and in an alloy it also counts how the atoms share the space.", "Our own script averages the atoms' charges, and gives any maximum of the density on a bond between two like atoms of a non-metal or metalloid to those atoms.", "Electrons between the atoms, as in an electride, count as an atom's unless the density has a maximum there."], "structure": {"cell": {"a": 4.355, "c": 9.223}, "sites": [["Ca", "1a", 0, 0, 0], ["Y", "1d", "1/3", "2/3", 0.5], ["Pd", "2g", 0, 0, 0.3308], ["Pd", "2h", "1/3", "2/3", 0.1838], ["Ga", "2i", "2/3", "1/3", 0.2534]], "relaxed_in": "r²SCAN", "starting_structure": "a calculated one from the Open Quantum Materials Database"}, "values": {"mean_charges_e": {"Ca": 1.4, "Y": 1.78, "Pd": -0.92, "Ga": 0.24}, "charges_of_unlike_sites_e": {"Pd1": -0.94, "Pd2": -0.89}, "mean_basin_volumes_Å3": {"Ca": 13.6, "Y": 15.0, "Pd": 22.2, "Ga": 17.0}}, "ground_state": {"method": "r²SCAN", "program": "our DFT code", "energy_above_hull_meV_per_atom": 34, "magnetic_order": "none"}, "run_times": {"this_property": ["Our DFT code, r²SCAN single point with Bader charges (8 atoms, 864 k-points): 32 s on 4 vCPUs (AMD EPYC)."]}}